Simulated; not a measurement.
{"formula": "Zr3Co5B2", "space_group": "P4/mbm", "property": "orbital make-up of the electronic states", "method": {"name": "r²SCAN, with Löwdin's projections of the states", "program": "our DFT code", "known_error": "In our tests on 61 crystals, our DFT code and VASP agreed within 0.05 eV on a centre and 1 point on a share nine times in ten, but another choice of orbitals often changes a share by 10 to 60% of itself, and typically moves a centre by 0.1 eV, or by 0.3 for an early metal's d and 0.7 for a metal's p."}, "notes": ["Our DFT code projects the states on free atoms' orbitals, made orthogonal by Löwdin's method, and our own script averages over energy, so counts and shares are approximate.", "A shell's centre is the mean energy of the middle 80% of its filled states, over all its element's atoms, and its marks are the means around their 10% and 90% points. Its count includes its share of the bonds, so a formally empty shell has one too.", "Energies are from the Fermi level, and states are counted down to −12 eV, or −17 for Zr 4d and B 2p. A shell may have gaps between its marks, so its centre is a mean and needn't be a level. Weight in a distant band can pull a mark far out, and the centre too.", "Densities of states are of both spins, and are converged to about 5%, except beside narrow peaks and in dips. Those at the Fermi level are averaged over about 0.1 eV, so beside a steep edge they take in its tail.", "The rest of the states lies in shells that aren't named, such as most elements' outer s, or in no orbital, as between the atoms. Most metals' empty p shells aren't projected on, so their neighbours' counts and shares take in part of that weight.", "The remaining notes are on the crystal's structure and ground state.", "r²SCAN puts the magnetic metals Cr, Fe and Co too low in energy beside many of their compounds, so one that has been made can seem unstable, most of all where that element is among its competing phases.", "r²SCAN can give a metal moments that are too large, or that the real one lacks, and can choose the wrong order."], "caution": "The crystal's structure or ground state is in some doubt; see the notes after the results.", "structure": {"cell": {"a": 9.022, "c": 3.068}, "sites": [["Zr", "2a", 0, 0, 0], ["Zr", "4g", 0.1747, 0.6747, 0], ["Co", "2c", 0, 0.5, 0.5], ["Co", "8j", 0.0686, 0.2312, 0.5], ["B", "4g", 0.3827, 0.8827, 0]], "relaxed_in": "r²SCAN", "starting_structure": "a guess, made by putting other elements into another crystal's structure, and relaxing or resizing it with learned potentials"}, "values": {"filled_shells": {"Zr 4d": {"electrons_per_atom": 3.1, "centre_eV": -2.64, "lower_mark_eV": -5.2, "upper_mark_eV": -0.8}, "Co 3d": {"electrons_per_atom": 7.8, "centre_eV": -2.27, "lower_mark_eV": -4.1, "upper_mark_eV": -1.0}, "B 2p": {"electrons_per_atom": 2.7, "centre_eV": -4.11, "lower_mark_eV": -6.1, "upper_mark_eV": -1.3}}, "states_at_the_fermi_level_per_eV_per_atom": 0.45, "mean_states_per_eV_per_atom_in_ranges_from_the_fermi_level": {"−1.5 to 0 eV": 0.94, "−0.3 to 0 eV": 0.49, "0 to 0.3 eV": 0.43, "0 to 1.5 eV": 0.73}, "shares_at_the_fermi_level_percent": {"Co 3d": 43, "Zr 4d": 33, "B 2p": 10, "the rest": 14}, "states_at_the_fermi_level_per_eV_per_atom_of_its_element": {"Zr 4d": 0.5, "Co 3d": 0.39, "B 2p": 0.22}}, "ground_state": {"method": "r²SCAN", "program": "our DFT code", "energy_above_hull_meV_per_atom": 64, "magnetic_order": "ferromagnetic", "kind_of_order_is_decided_in_this_method": false}, "notes_on_the_results": {"notes": ["Within 1.5 eV of the Fermi level the density of states, per eV and atom and averaged over about 0.1 eV, is highest (1.80) at −1.40 eV. Within 1.5 eV of the Fermi level it is lowest (0.41) at +0.20 eV.", "The remaining notes are on the crystal's structure and ground state.", "The magnetic order is undecided, since the lowest states are too close to rank with confidence."]}, "run_times": {"this_property": ["Our DFT code, r²SCAN single point with density of states (20 atoms, 192 k-points, 1,344-point k-mesh for the density of states, spin-polarised): 2.2 min on 16 vCPUs (AMD EPYC)."]}}